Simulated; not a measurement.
{"formula": "BaAcInS4", "space_group": "P2_1/m", "property": "orbital make-up of the electronic states", "method": {"name": "r²SCAN+rVV10, with Löwdin's projections of the states", "program": "our DFT code", "known_error": "In our tests on 61 crystals, our DFT code and VASP agreed within 0.05 eV on a centre and 1 point on a share nine times in ten, but another choice of orbitals often changes a share by 10 to 60% of itself, and typically moves a centre by 0.1 eV, or by 0.3 for an early metal's d and 0.7 for a metal's p."}, "notes": ["Our DFT code projects the states on free atoms' orbitals, made orthogonal by Löwdin's method, and our own script averages over energy, so counts and shares are approximate.", "A shell's centre is the mean energy of the middle 80% of its filled states, over all its element's atoms, and its marks are the means around their 10% and 90% points. Its count includes its share of the bonds, so a formally empty shell has one too.", "Energies are from the valence-band top, and states are counted down to −12 eV, or −17 for Ba 5p, In 5s, In 5p, Ac 6d and S 3p. A shell may have gaps between its marks, so its centre is a mean and needn't be a level. Weight in a distant band can pull a mark far out, and the centre too.", "The shares of the highest filled and the lowest empty state are means over any states that are degenerate with them. Those within 0.3 eV can differ, since a flatter band nearby can outweigh that state.", "The rest of the states lies in shells that aren't named, such as most elements' outer s, or in no orbital, as between the atoms. Most metals' empty p shells aren't projected on, so their neighbours' counts and shares take in part of that weight.", "The empty d shell of Ba is projected on for the shares, and not for the counts.", "The d shells of Ba and Ac are wide enough to take in part of the neighbours' states, so their weight in the filled states can be too high.", "The f shell of Ac is empty in the free atom, so its count is mixed in from other states, and its weight in the filled states depends much on the projection.", "These states are calculated without spin–orbit coupling, which would split Ba 5p and In 5p.", "The remaining notes are on the crystal's structure and ground state.", "The gap in r²SCAN+rVV10 is typically 20 to 30% too narrow, by our tests."], "values": {"filled_shells": {"Ba 5p": {"electrons_per_atom": 6.0, "centre_eV": -12.55, "lower_mark_eV": -12.9, "upper_mark_eV": -11.4}, "In 5s": {"electrons_per_atom": 0.9, "centre_eV": -6.78, "lower_mark_eV": -12.8, "upper_mark_eV": -4.7}, "In 5p": {"electrons_per_atom": 1.7, "centre_eV": null, "lower_mark_eV": null, "upper_mark_eV": -2.0}, "Ac 6d": {"electrons_per_atom": 1.7, "centre_eV": null, "lower_mark_eV": null, "upper_mark_eV": -1.3}, "Ac 5f": {"electrons_per_atom": 0.5, "centre_eV": -2.82, "lower_mark_eV": -10.4, "upper_mark_eV": -0.8}, "S 3p": {"electrons_per_atom": 4.8, "centre_eV": -1.9, "lower_mark_eV": -3.8, "upper_mark_eV": -0.8}}, "shares_within_0.3_eV_of_the_valence_band_top_percent": {"S 3p": 92, "Ac 5f": 2, "Ac 6d": 1, "In 5p": 1, "Ba 5d": 1, "the rest": 3}, "shares_within_0.3_eV_of_the_conduction_band_bottom_percent": {"Ac 6d": 45, "Ba 5d": 32, "S 3p": 7, "In 5p": 3, "In 5s": 3, "Ac 5f": 1, "the rest": 9}, "shares_of_the_highest_filled_state_percent": {"S 3p": 94, "Ac 6d": 2, "In 5p": 1, "Ba 5d": 1, "the rest": 2}, "shares_of_the_lowest_empty_state_percent": {"Ac 6d": 46, "Ba 5d": 33, "S 3p": 5, "In 5s": 3, "In 5p": 3, "Ac 5f": 1, "the rest": 9}}, "structure": {"cell": {"a": 7.029, "b": 6.854, "c": 8.624, "beta": 107.74}, "sites": [["Ba", "2e", 0.2435, 0.25, 0.4379], ["In", "2e", 0.7334, 0.25, 0.8099], ["Ac", "2e", 0.2732, 0.25, 0.9423], ["S", "2e", 0.9332, 0.25, 0.6263], ["S", "2e", 0.939, 0.25, 0.0945], ["S", "4f", 0.4886, 0.5138, 0.7609]], "relaxed_in": "r²SCAN+rVV10", "starting_structure": "a calculated one from the Alexandria database"}, "ground_state": {"method": "r²SCAN+rVV10", "program": "our DFT code", "energy_above_hull_meV_per_atom": 64, "magnetic_order": "none"}, "notes_on_the_results": {"notes": ["Part of In 5p lies far down, among the s bands, which pull its lower mark down to −13.2 eV, and can pull its centre too, which comes out at −5.88 eV, so neither is given as a value.", "Part of Ac 6d lies far down, among the s bands, which pull its lower mark down to −11.9 eV, and can pull its centre too, which comes out at −3.89 eV, so neither is given as a value.", "The highest energy at which Ba 5p holds most of the states is −12.28 eV, with no empty range between that and the next filled states."]}, "run_times": {"this_property": ["Our DFT code, r²SCAN+rVV10 single point with density of states, 2 runs (14 atoms, 48 k-points, 504-point k-mesh for the density of states): 55 s to 2.1 min each on 16 vCPUs (Intel Xeon).", "Of these, the runs added for the analysis of the shells (methods run: r²SCAN+rVV10) used 15 vCPU-minutes.", "Of these, the runs added for the analysis of the band edges (methods run: r²SCAN+rVV10) used 33 vCPU-minutes.", "A calculation may also rest on runs that weren't added for it."]}}